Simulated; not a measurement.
{"formula": "V3Te4Se2", "space_group": "C2/m", "property": "magnetic ground state among collinear orders", "method": {"name": "r²SCAN+rVV10", "program": "dft", "known_error": "On metals of V to Ni other than oxides and halides in our tests, it told rightly whether a magnet has a net moment or is an antiferromagnet in 82 of 96, made strong magnets' net moments 14% too large on average, and gave moments to 13 of 22 that have no magnetic order. Its competing phases and elements may have used any of our builds. Put on one zero, their energies agreed within 0.13 meV per atom in nine of ten, but about one magnetic run in fifty ended in another state."}, "notes": ["The moments are spins alone, and a site's is that within a sphere whose radius is about 0.4 of its atom's shortest bond.", "A label such as V1 counts that element's sites, in the structure's order.", "The values with spin–orbit coupling rest on a further run, with no atom moved and the spins started along c. All the others leave it out.", "The polarisation is averaged over about 0.1 eV.", "Moments that are too large can reverse the polarisation's sign, as they do in iron.", "In our tests, without rVV10, r²SCAN made most magnetic metals' net moments too large, a few by over half. A weak moment can be several times too large, and even a large one may not be real.", "Without a U, r²SCAN+rVV10 can turn an insulating sulfide or selenide with moments into a metal, as r²SCAN did GaV₄S₈ in our tests, though most such metals had no gap in HSE06 either.", "r²SCAN's large moments on V made several metals' volumes over 5% too large in our tests."], "caution": "Some of these results are doubtful; see the notes after them.", "structure": {"cell": {"a": 14.376, "b": 3.684, "c": 8.616, "beta": 105.41}, "sites": [["V", "2a", 0, 0, 0], ["V", "4i", 0.3606, 0, 0.7036], ["Te", "4i", 0.2913, 0, 0.3713], ["Te", "4i", 0.3598, 0, 0.0028], ["Se", "4i", 0.027, 0, 0.3031]], "relaxed_in": "r²SCAN+rVV10", "starting_structure": "a calculated one, made by putting other elements into a structure from the Materials Project or the Crystallography Open Database and relaxing it with the learned potential PET-OMat"}, "values": {"magnetic_order": "ferromagnetic", "kind_of_order_is_decided_in_this_method": false, "net_moment_μB_per_formula_unit": 4.56, "magnetisation_T": 0.24, "site_moments_μB": {"V1": 1.72, "V2": 1.56, "Te1": -0.1, "Te2": -0.15, "Se": -0.13}, "spin_polarisation_at_fermi_level_percent": 31, "with_spin_orbit": {"sizes_of_spin_moments_μB": {"V": {"from": 1.57, "to": 1.72}}, "net_spin_moment_μB_per_formula_unit": 4.64}, "without_it_on_the_same_k_points": {"sizes_of_spin_moments_μB": {"V": {"from": 1.56, "to": 1.72}}, "net_spin_moment_μB_per_formula_unit": 4.6}, "list_of_orders": [{"order": "parallel spins", "energy_meV_per_magnetic_atom": 0}, {"order": "spins opposed in none of the V1–V2 pairs at 3.34 Å, none of the V2–V2 pairs at 4.47 Å and all at 5.98 Å", "energy_meV_per_magnetic_atom": 2.8}, {"order": "spins opposed in none of the V1–V2 pairs at 3.34 Å, all of the V2–V2 pairs at 4.47 Å and all at 5.98 Å", "energy_meV_per_magnetic_atom": 25}, {"order": "spins opposed in all of the V1–V2 pairs at 3.34 Å, none of the V2–V2 pairs at 4.47 Å and all at 5.98 Å", "energy_meV_per_magnetic_atom": 109}]}, "ground_state": {"method": "r²SCAN+rVV10", "program": "dft", "energy_above_hull_meV_per_atom": 95}, "notes_on_the_results": {"notes": ["By their coarse meshes of k-points, the list's energies can be several meV off.", "The magnetic order is undecided, since the lowest states are too close to rank with confidence. One of them has opposed spins and no net moment, and the values are for another.", "This is the lowest state found from 20 collinear starts. The list's distances and energies, per V, are from rougher runs with fewer k-points, on the structure relaxed from parallel spins. With the two compared states relaxed and with the full k-points, the best other state lies 3.0 meV per V higher. The list leaves out further states, from +28 up."]}}